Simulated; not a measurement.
{"formula": "Na2Ca3HfO6", "space_group": "C2/m", "property": "effective masses", "method": {"name": "r²SCAN without spin–orbit coupling or phonons, as the bare bands' conductivity masses, averaged over each edge's carriers at 300 K", "program": "The DFT code and BoltzTraP2 26.3.1", "known_error": "In our tests against HSE06 with spin–orbit coupling, r²SCAN's mean masses were 8% off for the electrons of 12 semiconductors and 13% off for the holes of nine, which were mostly too light."}, "notes": ["A carrier's mass is the harmonic mean over directions.", "The distance to the next band is the least at one k-point, among the states within 0.1 eV of the edge.", "Coordinates of k are in the reciprocal axes of the conventional cell.", "The remaining notes are on the crystal's structure and ground state.", "The gap in r²SCAN is typically 20 to 30% too narrow, by our tests."], "values": {"electron_mass_mₑ": 0.74, "electron_masses_by_direction_mₑ": {"along [101]": 0.55, "along b": 0.67, "at 3° from [10−1]": 1.4}, "electron_density_of_states_mass_mₑ": 0.95, "effective_density_of_conduction_states_at_300_K_per_cm3": 2.3e+19, "conduction_bottom_at": "zone-boundary point k = (0, 1, 0)", "distance_to_the_next_conduction_band_eV": 0.8, "hole_mass_mₑ": 2.2, "hole_masses_by_direction_mₑ": {"at 12° from c": 1.6, "at 12° from the normal to the bc plane": 2.3, "along b": 3.0}, "hole_density_of_states_mass_mₑ": 2.3, "effective_density_of_valence_states_at_300_K_per_cm3": 8.7e+19, "valence_top_at": "Γ", "distance_to_the_next_valence_band_eV": 0.0}, "structure": {"cell": {"a": 5.818, "b": 9.985, "c": 5.668, "beta": 110.29}, "sites": [["Na", "4g", 0, 0.1653, 0], ["Ca", "2c", 0, 0, 0.5], ["Ca", "4h", 0, 0.3286, 0.5], ["Hf", "2b", 0, 0.5, 0], ["O", "4i", 0.286, 0, 0.2365], ["O", "8j", 0.2287, 0.3512, 0.2429]], "relaxed_in": "r²SCAN", "starting_structure": "a calculated one from the Alexandria database"}, "ground_state": {"method": "r²SCAN", "program": "dft", "energy_above_hull_meV_per_atom": 31, "magnetic_order": "none"}, "run_times": {"this_property": ["r²SCAN single point with band energies, 5 runs (12 atoms, 4×4×4 k-mesh): from 9 s (bands at 116 k-points) to 16 s (bands at 320 k-points) on 16 vCPUs (Intel Xeon), summing to 60 s.", "BoltzTraP2, band interpolation and Boltzmann transport (12 atoms, 5 bands, 618 irreducible k-points): 16 s on 4 vCPUs (Intel Xeon).", "Together these used 17 vCPU-minutes."]}}